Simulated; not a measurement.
{"formula": "C14H16Cl2GaNP2S2", "space_group": "P-1", "property": "orbital make-up of the electronic states", "method": {"name": "r²SCAN+rVV10, with Löwdin's projections of the states", "program": "our DFT code", "known_error": "In our tests on 61 crystals, our DFT code and VASP agreed within 0.05 eV on a centre and 1 point on a share nine times in ten, but another choice of orbitals often changes a share by 10 to 60% of itself, and typically moves a centre by 0.1 eV, or by 0.3 for an early metal's d and 0.7 for a metal's p."}, "notes": ["Our DFT code projects the states on free atoms' orbitals, made orthogonal by Löwdin's method, and our own script averages over energy, so counts and shares are approximate.", "A shell's centre is the mean energy of the middle 80% of its filled states, over all its element's atoms, and its marks are the means around their 10% and 90% points. Its count includes its share of the bonds, so a formally empty shell has one too.", "What a shell has below the lowest energy that is counted, as in the 2s bands of N, O and F, is left out, so its count can be short.", "Energies are from the valence-band top, and states are counted down to −12 eV, or −17 for Ga 4s. A shell may have gaps between its marks, so its centre is a mean and needn't be a level. Weight in a distant band can pull a mark far out, and the centre too.", "The shares of the highest filled and the lowest empty state are means over any states that are degenerate with them. Those within 0.3 eV can differ, since a flatter band nearby can outweigh that state.", "The rest of the states lies in shells that aren't named, such as most elements' outer s, or in no orbital, as between the atoms.", "The remaining notes are on the crystal's structure and ground state.", "In a crystal of molecules, the gap in r²SCAN+rVV10 was typically 35 to 45% narrower than by G₀W₀ in our tests."], "structure": {"cell": {"a": 9.305, "b": 9.764, "c": 10.809, "alpha": 86.21, "beta": 86.16, "gamma": 73.28}, "sites": [["N", "2i", 0.2347, 0.0607, 0.1181], ["H", "2i", 0.024, 0.2027, 0.4628], ["H", "2i", 0.1232, 0.324, 0.6159], ["H", "2i", 0.1456, 0.3851, 0.1674], ["H", "2i", 0.19, 0.8328, 0.4763], ["H", "2i", 0.1852, 0.4426, 0.0131], ["H", "2i", 0.2713, 0.0754, 0.8386], ["H", "2i", 0.2778, 0.2572, 0.824], ["H", "2i", 0.303, 0.5722, 0.5109], ["H", "2i", 0.3335, 0.3315, 0.1031], ["H", "2i", 0.3554, 0.8049, 0.0958], ["H", "2i", 0.3957, 0.3065, 0.6078], ["H", "2i", 0.4165, 0.1251, 0.9077], ["H", "2i", 0.4473, 0.4281, 0.3386], ["H", "2i", 0.4759, 0.5443, 0.1323], ["H", "2i", 0.4671, 0.0474, 0.2924], ["H", "2i", 0.4342, 0.8312, 0.5553], ["Ga", "2i", 0.147, 0.7551, 0.8372], ["C", "2i", 0.1426, 0.1945, 0.4597], ["C", "2i", 0.1989, 0.263, 0.5456], ["C", "2i", 0.2153, 0.3545, 0.0828], ["C", "2i", 0.2388, 0.1161, 0.3688], ["C", "2i", 0.2511, 0.7692, 0.4005], ["C", "2i", 0.2664, 0.8343, 0.2834], ["C", "2i", 0.2986, 0.1602, 0.8843], ["C", "2i", 0.3155, 0.6228, 0.4201], ["C", "2i", 0.3466, 0.7533, 0.1866], ["C", "2i", 0.3513, 0.2532, 0.5408], ["C", "2i", 0.3964, 0.5421, 0.3234], ["C", "2i", 0.3917, 0.1076, 0.3634], ["C", "2i", 0.4124, 0.6074, 0.2071], ["C", "2i", 0.4472, 0.1761, 0.4492], ["P", "2i", 0.1787, 0.0217, 0.2538], ["P", "2i", 0.1856, 0.1972, 0.0252], ["S", "2i", 0.0332, 0.756, 0.0287], ["S", "2i", 0.0489, 0.9541, 0.7144], ["Cl", "2i", 0.1571, 0.5579, 0.7451], ["Cl", "2i", 0.3778, 0.7619, 0.8553]], "relaxed_in": "r²SCAN+rVV10", "starting_structure": "a measured one from the Crystallography Open Database"}, "values": {"filled_shells": {"N 2p": {"electrons_per_atom": 4.3, "centre_eV": -2.57, "lower_mark_eV": -8.1, "upper_mark_eV": -0.3}, "H 1s": {"electrons_per_atom": 0.7, "centre_eV": -4.82, "lower_mark_eV": -8.5, "upper_mark_eV": -2.5}, "Ga 4s": {"electrons_per_atom": 0.9, "centre_eV": -7.54, "lower_mark_eV": -14.5, "upper_mark_eV": -4.3}, "Ga 4p": {"electrons_per_atom": 1.1, "centre_eV": -2.98, "lower_mark_eV": -6.4, "upper_mark_eV": -1.6}, "C 2p": {"electrons_per_atom": 3.0, "centre_eV": -3.98, "lower_mark_eV": -8.4, "upper_mark_eV": -0.5}, "P 3p": {"electrons_per_atom": 1.8, "centre_eV": -4.86, "lower_mark_eV": -8.5, "upper_mark_eV": -2.6}, "S 3p": {"electrons_per_atom": 4.5, "centre_eV": -1.58, "lower_mark_eV": -5.0, "upper_mark_eV": -0.1}, "Cl 3p": {"electrons_per_atom": 5.4, "centre_eV": -1.82, "lower_mark_eV": -3.8, "upper_mark_eV": -1.0}}, "shares_within_0.3_eV_of_the_valence_band_top_percent": {"C 2p": 46, "S 3p": 38, "N 2p": 10, "Cl 3p": 3, "the rest": 2}, "shares_within_0.3_eV_of_the_conduction_band_bottom_percent": {"C 2p": 70, "P 3p": 7, "S 3p": 4, "Ga 4s": 3, "N 2p": 2, "Cl 3p": 1, "Ga 4p": 1, "H 1s": 1, "the rest": 12}, "shares_of_the_highest_filled_state_percent": {"S 3p": 51, "C 2p": 25, "N 2p": 18, "Cl 3p": 3, "H 1s": 1, "Ga 4p": 1, "the rest": 2}, "shares_of_the_lowest_empty_state_percent": {"C 2p": 69, "P 3p": 8, "S 3p": 6, "Ga 4p": 1, "Ga 4s": 1, "Cl 3p": 1, "H 1s": 1, "N 2p": 1, "the rest": 12}}, "ground_state": {"method": "r²SCAN+rVV10", "program": "our DFT code", "energy_above_hull_meV_per_atom": 105, "magnetic_order": "none"}, "notes_on_the_results": {"notes": ["The remaining notes are on the crystal's structure and ground state.", "Its volume ends 6% smaller than in the measured structure from which it began. The calculation leaves out thermal and zero-point expansion."]}, "run_times": {"this_property": ["Our DFT code, r²SCAN+rVV10 single point with density of states (76 atoms, 3×3×3 k-mesh, 252-point k-mesh for the density of states): 8.7 min on 16 vCPUs (Intel Xeon)."]}}